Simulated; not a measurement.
{"formula": "MnRhIr2", "space_group": "I4/mmm", "property": "magnetocrystalline anisotropy and orbital moments", "method": {"name": "r²SCAN with spin–orbit coupling, in the projected form, by second variation, summed by tetrahedra", "program": "dft", "known_error": "On 20 ferromagnetic metals in our tests, given their measured structures and orders, it had the measured easy direction for 16 and the anisotropy constant within a factor of two for 10, but another order can reverse its sign. r²SCAN has no unique form for spins that can tilt. On 60 random magnets with small cells, in the DFT code but with smearing, older PAW data and coarser k-meshes, the spin–orbit part in its multicollinear form, which we trust less, differed from the projected form's by a median of 21%, and had the other sign for 6. In the projected form, second variation came within 10% of self-consistent runs for 56 of the 58 of those that had both."}, "notes": ["With so heavy an element, second variation can be a third off a self-consistent result.", "The anisotropy is for 0 K, and includes the dipolar energy. We haven't tested the orbital moments against measurements.", "The remaining notes are on the crystal's structure and ground state.", "r²SCAN can give a metal moments that are too large, or that the real one lacks, and can choose the wrong order."], "structure": {"cell": {"a": 3.809, "c": 7.643}, "sites": [["Mn", "2a", 0, 0, 0], ["Rh", "2b", 0, 0, 0.5], ["Ir", "4d", 0, 0.5, 0.25]], "relaxed_in": "r²SCAN", "starting_structure": "a calculated one from the Alexandria database"}, "values": {"anisotropy_constant_MJ_per_m3": -11.0, "anisotropy_energy_meV_per_magnetic_atom": -3.8, "easy_plane_at_right_angles_to": "c", "direction_is_clear_of_the_k_point_error": true, "orbital_moments_μB": {"spins along c": {"Mn": 0.035, "Rh": -0.015}, "spins along a": {"Mn": 0.064, "Rh": -0.038}}}, "ground_state": {"method": "r²SCAN", "program": "dft", "energy_above_hull_meV_per_atom": 21, "magnetic_order": "antiferromagnetic"}, "notes_on_the_results": {"notes": ["In the calculated order, spins are parallel out to 3.81 Å, and opposed in all of the Mn–Mn pairs at 4.68 Å and in none at 5.39 Å. The real crystal's pattern can be another.", "Spin–orbit coupling is added to the collinear state by second variation. In r²SCAN the spin moments within atomic spheres are Mn ±3.57, Rh ±0.12 μB.", "The spins lie in the plane at right angles to c. Along c they cost 3.79 meV per magnetic atom more, so K = −10.95 MJ/m³, to within about 0.70 from the k-points and how they are summed.", "In meV per magnetic atom, the energy along a less that along c is made of −3.22 from spin–orbit coupling in second variation with smearing, −0.48 from removing the smearing and −0.08 from the dipolar fields between the atoms (without a sample's shape). Half the change in each element's spin–orbit energy is Mn −0.05, Rh +0.36, Ir −3.43. That splits what two elements cause together equally between them, and would add up to the first part if second order were exact.", "Orbital moments are means over a site's atoms, projected on orthogonalised (Löwdin) atomic orbitals, in second variation, and positive where parallel to the atom's spin.", "The dipolar part is summed over the spin density of the run without spin–orbit coupling. It leaves out each atom's field on itself, taking an atom to be all the points that lie nearest to it.", "In its projected form, r²SCAN sees the spin density only along the direction that is being tested, so a tilt of the spins away from that direction has no exchange field.", "The finest k-mesh has 11,664 points. The directions' energies are summed on it by tetrahedra, which have no smearing but converge more slowly with the k-mesh. The density, the spin and orbital moments and the elements' shares have a Gaussian smearing of 0.1 eV. The PAW data and the cutoff, of 627 eV, are the defaults of the DFT code."]}, "run_times": {"this_property": ["r²SCAN single point (8 atoms, 432 k-points, spin-polarised): 24 s on 4 vCPUs (Intel Xeon).", "NumPy and SciPy, dipolar sum over the spin density: 4 s on 4 vCPUs (Intel Xeon).", "r²SCAN single point with force-theorem magnetic anisotropy, continued from the converged state, 2 runs (8 atoms, 432 k-points, spin-polarised): 4.2 min (3,456-point k-mesh for the non-self-consistent bands) and 8.9 min (11,664-point k-mesh for the non-self-consistent bands) on 4 vCPUs (Intel Xeon).", "Together these used 54 vCPU-minutes."]}}